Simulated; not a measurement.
{"subject": "Segregation of Cl in place of Al to the coincidence interface of RuAl(110) with O-terminated α-quartz SiO2(0001)", "series": ["Guests in place of Al at the coincidence interface of RuAl(110) with O-terminated α-quartz SiO2(0001), in which the guest changes", "Cl in place of Al at the interfaces of RuAl (CsCl type), in which the other material or the faces that meet changes"], "method": "Plane-wave PAW r²SCAN, at a cutoff of 540 eV, with no spin–orbit coupling, zero-point energy or entropy. The periodic cell has 234 sites and one guest for every 1.26 nm² of the interface, 8.4 Å from its images. Its size is fixed, and its second interface, whose atoms are held, is 13.8 Å away across the RuAl. The learned potential PET-MAD proposed forms at the interface from 77 starts. r²SCAN relaxed 8 of those forms, mostly the likeliest to be lowest. The perfect crystal, in a cell of 128 sites, was searched likewise. Throughout, the perfect crystal included, the guest replaces one Al atom. It may prefer another sort of site, which isn't compared here. A guest beside a vacancy wasn't tried, and a large one may lie lower there. Nor was it tried on the sites of the SiO2 or inside that, where it may lie lower. Relaxations ran to 0.015 eV/Å, looser than the program's default, on 3 k-points with a Gaussian smearing of 0.25 eV. Each energy is a single point on 19 k-points, at a smearing of 0.15 eV, with a search for lower electronic states, extrapolated to no smearing. In those the program solves a few k-points and interpolates to the rest, which isn't its default, and the search's trials take a coarser mesh. The other cells' meshes are about as dense. The other methods are such single points on r²SCAN's lowest structures, scaled to their own volume of RuAl: PBEsol (510 eV, lengths × 0.9975) and RPBE (510 eV, lengths × 1.0131). Neighbours are an element's atoms up to 1.25 times as far as its nearest. A segregation energy is a form's energy less that of the guest's lowest form in the perfect crystal, so a negative one means that the interface binds it. Whether the guest would dissolve or precipitate isn't tested.", "known_errors": "In our tests on 6 cases at interfaces, twice the area moved the lowest segregation energy by 0.04 eV on average (8% of the mean size, and at most 0.11 eV), and the change in the work of separation by 0.07 eV on average (8% of the mean size, and at most 0.18 eV). Harder searches on other potentials found a form over 0.05 eV lower, in the bulk or at the interface, in none of 20 random cases, and on the faces in 4 of 20. None of those tests had a compound wire or SiO2. ", "lab_check": "Too few measurements could be compared to pass or fail our segregation energies at interfaces. Against the only one, a loosely measured enthalpy at Al's interface with Al₂O₃, r²SCAN bound the guest too weakly, by 57% of the measured size.", "clean_interface": {"method": "r²SCAN", "surface_cells_of_wire_and_partner": [10, 6], "angle_between_their_shortest_lattice_vectors_deg": 0.0, "wire_strain_percent": 0, "partner_principal_strains_percent": [1.1, -1.0], "wire_thickness_A": 13.8, "partner_thickness_A": 10.7, "wire_atoms_in_a_full_layer": 20, "wire_atoms_added_at_the_interface": 12, "wires_outer_layers": [{"atoms": 12, "spacing_from_the_partners_first_layer_A": 1.12}], "pairs_across_the_interface": {"Al-O": {"shortest_A": 1.73, "within_2.24_A": {"pairs_per_nm2": 15.1, "mean_A": 1.89}}, "Al-Si": {"shortest_A": 2.64, "within_2.78_A": {"pairs_per_nm2": 0.8, "mean_A": 2.64}}, "Ru-O": {"shortest_A": 2.17, "within_2.54_A": {"pairs_per_nm2": 1.6, "mean_A": 2.18}}, "Ru-Si": {"shortest_A": 3.04, "within_3.08_A": {"pairs_per_nm2": 0.8, "mean_A": 3.04}}}, "work_of_separation_J_m2": 6.27, "parted_face": "The faces keep the interface's own arrangement or number of atoms, so they aren't both perfect.", "work_of_adhesion_against_a_perfect_face_J_m2": 5.44, "work_of_parting_one_layer_within_the_wire_J_m2": 3.55, "bonds_that_the_partners_bare_face_formed_A": {"O-O": [1.61, 1.61, 1.61, 1.61, 1.61, 1.62]}, "partner": "Every layer of it has distorted, by 0.17 to 1.03 Å.", "doubts": ["Some of these results are doubtful; see the notes after them."], "found_by": "learned potentials' searches over translations and the number of the wire's formula units, with the lowest forms relaxed in r²SCAN. The orientation and termination were chosen, and the interface was kept sharp.", "antisites": "The clean interface already has Ru on sites of the crystal's Al (2.4 to 2.6 Å from the plane). Sites here are named by their atoms in the clean cell. So a guest or vacancy in such an atom's place is really on the other sublattice, and its binding includes that antisite's removal, while the other element in its place restores the crystal's order.", "notes_on_the_results": {"doubts": ["It has an electronic state 0.10 eV a cell below the one in which it was relaxed."]}}, "doubts": ["Some of these results are doubtful; see the notes after them."], "in_the_perfect_crystal": [{"form": "in place of Al", "r²SCAN": {"site_without_the_guest": {"neighbours": "8 Ru at a mean 2.58 Å and 6 Al at a mean 2.98 Å", "Voronoi_volume_A3": 13.3}, "guest_to_neighbours_A": {"Ru": [2.41, 2.42, 2.42, 2.42, 2.59, 2.59, 2.59, 2.6], "Al": [3.1, 3.1, 3.1, 3.11, 3.11, 3.11]}, "guest_Voronoi_volume_A3": 12.6, "largest_move_of_the_host_A": 0.17, "guest_Bader_charge_e": -0.54}}], "at_the_interface": [{"form": "in place of Al, 0.7 Å from the plane", "such_places_per_nm2": 0.79, "r²SCAN": {"site_without_the_guest": {"neighbours": "2 O at a mean 1.94 Å and 2 Ru at a mean 2.50 Å", "Voronoi_volume_A3": 15.4}, "guest_off_that_site_A": 1.22, "guest_to_neighbours_A": {"Ru": [2.4, 2.41], "Al": [2.67, 2.78, 2.95, 3.34], "O": [2.94, 3.13, 3.15, 3.16, 3.17, 3.22, 3.49], "Si": [3.17, 3.46]}, "guest_Voronoi_volume_A3": 18.3, "largest_move_of_the_host_A": 0.94, "guest_Bader_charge_e": -0.62, "segregation_energy_eV": -4.23}}, {"form": "in place of Al, 0.7 Å from the plane", "such_places_per_nm2": 0.79, "r²SCAN": {"site_without_the_guest": {"neighbours": "2 O at a mean 1.89 Å and 2 Ru at a mean 2.58 Å", "Voronoi_volume_A3": 15.2}, "guest_off_that_site_A": 1.45, "guest_to_neighbours_A": {"Ru": [2.39, 2.44], "Al": [2.6, 2.78, 2.98], "O": [2.99, 3.05, 3.15, 3.19, 3.3, 3.32, 3.34], "Si": [3.23, 3.53, 4.01]}, "guest_Voronoi_volume_A3": 18.4, "largest_move_of_the_host_A": 0.65, "guest_Bader_charge_e": -0.63, "segregation_energy_eV": -4.02}}, {"form": "in place of Al, 0.6 Å from the plane", "such_places_per_nm2": 0.79, "r²SCAN": {"site_without_the_guest": {"neighbours": "1 O at a mean 1.85 Å and 4 Ru at a mean 2.60 Å", "Voronoi_volume_A3": 15.8}, "guest_off_that_site_A": 0.66, "guest_to_neighbours_A": {"Ru": [2.41, 2.43, 2.53], "Al": [2.76, 3.05, 3.08], "O": [2.95, 3.09, 3.13, 3.21, 3.25, 3.46, 3.62], "Si": [3.29, 3.4, 3.86]}, "guest_Voronoi_volume_A3": 18.0, "largest_move_of_the_host_A": 1.05, "guest_Bader_charge_e": -0.55, "segregation_energy_eV": -3.73}}, {"form": "off its site, on the plane, with one Al site left empty 1.5 Å away", "such_places_per_nm2": 0.79, "r²SCAN": {"site_without_the_guest": {"neighbours": "1 O at a mean 1.89 Å and 6 Ru at a mean 2.65 Å", "Voronoi_volume_A3": 15.4}, "guest_off_that_site_A": 1.5, "guest_to_neighbours_A": {"Al": [2.26], "Ru": [2.36, 2.68], "O": [2.78, 2.92, 2.96, 3.05, 3.15, 3.27], "Si": [3.12, 3.14, 3.41]}, "guest_Voronoi_volume_A3": 19.1, "largest_move_of_the_host_A": 0.67, "guest_Bader_charge_e": -0.72, "segregation_energy_eV": -3.68}}, {"form": "off its site, 0.7 Å from the plane, with one Al site left empty 2.8 Å away", "such_places_per_nm2": 0.79, "r²SCAN": {"site_without_the_guest": {"neighbours": "2 O at a mean 1.91 Å and 4 Ru at a mean 2.75 Å", "Voronoi_volume_A3": 14.9}, "guest_off_that_site_A": 2.83, "guest_to_neighbours_A": {"Al": [2.34, 2.49], "Ru": [2.46, 2.6], "O": [2.85, 3.06, 3.18, 3.23, 3.26, 3.3, 3.33], "Si": [3.18, 3.65]}, "guest_Voronoi_volume_A3": 17.7, "largest_move_of_the_host_A": 0.72, "guest_Bader_charge_e": -0.75, "segregation_energy_eV": -3.22}}, {"form": "off its site, on the plane, with one Al site left empty 1.5 Å away", "such_places_per_nm2": 0.79, "r²SCAN": {"site_without_the_guest": {"neighbours": "2 O at a mean 1.86 Å", "Voronoi_volume_A3": 14.2}, "guest_off_that_site_A": 1.53, "guest_to_neighbours_A": {"Al": [2.31], "Ru": [2.38, 2.74], "O": [2.87, 2.88, 3.05, 3.07, 3.34, 3.37, 3.45, 3.46], "Si": [3.18, 3.19, 3.36]}, "guest_Voronoi_volume_A3": 18.9, "largest_move_of_the_host_A": 0.93, "guest_Bader_charge_e": -0.71, "segregation_energy_eV": -3.22}}, {"form": "in place of Al, 0.9 Å from the plane (the tightest site)", "such_places_per_nm2": 0.79, "r²SCAN": {"site_without_the_guest": {"neighbours": "3 O at a mean 1.99 Å", "Voronoi_volume_A3": 12.7}, "guest_off_that_site_A": 0.64, "guest_to_neighbours_A": {"Ru": [2.3, 2.32, 2.34], "O": [2.72, 2.88, 2.91, 3.25], "Al": [3.02, 3.21, 3.31, 3.34, 3.73]}, "guest_Voronoi_volume_A3": 17.4, "largest_move_of_the_host_A": 0.66, "guest_Bader_charge_e": -0.38, "segregation_energy_eV": -2.91}}, {"form": "off its site, 0.8 Å from the plane, with one Al site (the roomiest) left empty 2.1 Å away", "such_places_per_nm2": 0.79, "r²SCAN": {"site_without_the_guest": {"neighbours": "7 Ru at a mean 2.65 Å and 5 Al at a mean 3.15 Å", "Voronoi_volume_A3": 17.2}, "guest_off_that_site_A": 2.11, "guest_to_neighbours_A": {"Al": [2.36], "Ru": [2.39, 2.5], "O": [3.05, 3.07, 3.14, 3.15, 3.16, 3.47, 3.49], "Si": [3.18, 3.9]}, "guest_Voronoi_volume_A3": 19.4, "largest_move_of_the_host_A": 0.52, "guest_Bader_charge_e": -0.69, "segregation_energy_eV": -2.16}}], "lowest_form": {"segregation_energy_eV": {"r²SCAN": -4.23, "PBEsol": -3.71, "RPBE": -4.14}, "agreement": "The methods agree on the sign. In r²SCAN, PBEsol and RPBE the interface binds the guest. They span 0.52 eV, or 12% of the largest."}, "cohesion": {"method": "The cell is parted between its two materials by 13 Å of vacuum, with a dipole correction, and relaxed. The change in the work of separation is the guest's energy on the faces less that in its lowest form at the interface (Rice and Wang's measure), so a positive one strengthens it and a negative one embrittles it. This is ideal brittle parting, with no plasticity, and it matters only as far as the guest gathers there. r²SCAN relaxed 5 of the potential's forms on the faces. The two materials stay joined at the cell's second interface.", "lab_check": "This sort missed its lab check, of the sign of a guest's effect on adhesion. With the guest in the lowest form that counted on either face, r²SCAN (in some cases r²SCAN+rVV10) had the right sign in 12 of 13 cases where it lowers a measured adhesion, and in 6 of 11 where it raises one (3 of 11 before we found values on oxides' faces unsound, and stopped counting them). With the guest kept on the wire's face those were 9 of 13 and 9 of 11. Most of the measurements are loose, and a bare face can be far more reactive than a real one.", "doubts": ["The bare oxygen-rich face is far more reactive than a real one, and the lowest way of pairing its oxygens wasn't searched for.", "Some of these results are doubtful; see the notes after them."], "with_the_guest_on_the_face_of_the_wire": {"form": "0.7 Å beyond the outermost plane of the face of RuAl, with one Al site left empty 1.6 Å away", "r²SCAN": {"site_without_the_guest": {"neighbours": "2 Ru at a mean 2.38 Å and 4 Al at a mean 2.99 Å"}, "guest_off_that_site_A": 1.65, "guest_to_neighbours_A": {"Al": [2.22], "Ru": [2.59]}, "largest_move_of_the_host_A": 0.24, "guest_Bader_charge_e": -0.79, "change_in_work_function_eV": 0.13, "segregation_energy_eV": -5.79}, "change_in_work_of_separation_eV_per_guest": {"r²SCAN": -1.56, "PBEsol": -1.45, "RPBE": -1.65}, "at_this_coverage": {"r²SCAN": {"J_m2": -0.2, "percent_of_the_clean_work": -3.2}}, "agreement": "The methods agree on the sign. In r²SCAN, PBEsol and RPBE it lowers the work of this parting, which may not be the easiest. They span 0.20 eV, or 12% of the largest."}, "with_the_guest_on_the_face_of_the_other_material": "No value is given. That parting may be the easier one.", "notes_on_the_results": {"doubts": ["A form on the faces that relaxed about 0.7 eV lower isn't counted, since in it the guest and another defect lie apart.", "In r²SCAN and RPBE, on the faces, the cell without the guest is magnetic, which may be an artefact.", "The clean RuAl parts more easily within itself, so this isn't where the joint would break, and its own atoms may also gain by staying on the other face.", "So its faces are metastable, and the value of a guest that disturbs them is unsure by up to about 1.3 eV."]}}, "structure": {"about": "The lowest form at the interface, relaxed in r²SCAN, in Å, from the guest outwards. The interface is normal to z.", "cell": [[0.0, 8.436, 0.0], [-14.914, 0.0, 0.0], [-0.48, -0.466, 24.499]], "atoms": "Cl 0.00 0.00 0.00; Ru 1.41 0.46 -1.89; Ru -1.37 0.41 -1.94; Al 0.05 -1.79 -1.98; Al -2.76 0.30 0.19; O 0.58 -0.63 2.82; Al 2.94 0.11 0.13; O 2.52 -1.51 1.06; O -0.26 2.95 1.09; O -2.67 -1.28 1.10; Si 1.31 -1.90 2.18; O -2.42 1.41 1.48; O 0.27 -2.85 1.47; Al 0.07 2.65 -2.02; Si -1.31 2.38 2.15; O 2.93 1.15 1.50; O -0.50 1.67 3.39; Al 2.94 -1.60 -2.13; Ru -3.08 -1.59 -2.01; Al 0.01 -4.01 0.20; Si 0.15 0.35 4.03; Al 0.02 0.44 -4.11; Al -2.91 -3.00 0.03; Al -2.75 2.56 -1.90; Al 3.00 2.46 -1.90; Al 3.28 -2.95 0.17; Ru -1.48 -3.74 -1.85; Ru 1.63 -3.78 -1.80; Ru -1.50 -1.69 -4.04; Ru 1.45 -1.68 -4.09; Si -3.64 -1.85 2.30; O 2.09 -2.64 3.37; Ru -4.35 0.53 -1.89; Ru 4.49 0.42 -1.80; Si 3.91 2.16 2.22; Ru -1.47 2.54 -4.05; Ru 1.55 2.53 -4.06; Al 2.99 0.43 -4.02; Al -2.93 0.47 -4.08; O -2.16 3.60 2.82; Ru -4.51 2.36 -0.11; O -2.80 -2.41 3.54; O -0.93 -0.33 5.03; O 1.51 0.64 4.88; O 3.07 3.45 2.74; O -4.23 -3.07 1.37; Al 0.04 -3.81 -4.02; O -4.78 -0.85 2.81; O 4.67 -1.20 3.32; O -3.47 0.39 4.73; O 5.20 2.49 1.20; O 4.78 -3.15 1.39; O 4.60 1.48 3.52; Al -6.08 0.42 0.06; Si -2.36 -3.88 4.09; Ru 4.38 -3.82 -1.90; Al 6.06 0.78 0.36; Ru -5.63 -1.64 -1.77; Ru -4.43 -3.85 -1.89; Si 2.63 -4.02 3.97; Si -2.35 -0.11 5.79; Ru -4.46 -1.70 -4.05; O -1.00 -3.73 4.92; Ru 4.48 -1.70 -4.07; Al -2.95 -3.83 -4.04; Al 5.76 -1.72 -1.95; Al 2.96 -3.79 -4.10; O 6.14 -0.87 1.28; Ru 1.49 0.43 -6.17; Ru -1.48 0.43 -6.19; Si 5.60 -2.02 2.30; Si -4.92 0.20 4.07; O 1.50 3.78 4.94; Al -0.01 -1.69 -6.20; Ru -4.54 2.53 -3.88; Si 2.50 0.08 6.02; Si 4.95 0.10 4.25; Ru 4.51 2.53 -3.99; Al 0.01 2.54 -6.14; O -5.52 1.55 3.43; O -5.69 3.32 1.48; Al -5.69 -3.70 0.38; Ru 6.08 2.52 -1.90; O 4.03 -0.05 5.55; Al 5.61 4.02 0.20; O 2.07 -1.39 6.51; Ru -6.24 2.55 -1.79; O -0.28 2.67 6.47; Al 2.96 -1.69 -6.15; Al -2.94 -1.68 -6.17; Si 0.18 4.07 5.82; Al -5.96 0.41 -3.99; Al 5.93 0.38 -4.06; O -2.78 -1.50 6.51; O 3.94 -3.68 4.84; Al -3.01 2.54 -6.13; Si -6.51 2.26 2.37; Al 2.98 2.54 -6.17; O -3.56 4.01 5.03; O -2.24 1.02 6.94; Ru -1.50 -3.80 -6.14; Ru 1.48 -3.79 -6.17; O -7.21 1.15 1.38; Ru -4.47 0.40 -6.09; Ru 7.35 0.33 -1.90; Ru 4.47 0.42 -6.14; Ru -7.44 -1.90 -0.10; O 2.53 1.11 7.27; O 0.46 -3.35 7.05; O -5.93 -0.39 5.19; O 6.76 -2.79 3.16; Si -1.27 2.10 7.62; O 6.50 0.17 4.67; Si 1.22 -2.08 7.68; Al 5.96 -3.77 -4.00; Al -5.98 -3.81 -3.98; Al 0.02 0.42 -8.31; O 0.22 -0.99 8.29; Ru -4.48 -3.78 -6.10; O 4.40 2.90 6.62; Ru 7.42 -3.74 -1.69; Ru -7.37 -1.71 -3.87; O -6.09 -3.75 4.59; Ru 4.49 -3.80 -6.14; O 7.27 3.08 3.17; Ru 1.48 -1.69 -8.27; Ru -1.52 -1.67 -8.29; Si -4.99 -4.19 5.72; Al 6.01 -1.69 -6.11; Ru -1.49 2.53 -8.25; Si -3.85 -2.05 7.60; Ru 1.46 2.54 -8.26; Al -6.01 -1.69 -6.16; Al 2.97 0.43 -8.26; Ru 7.42 2.51 -4.02; Al -3.02 0.44 -8.26; Si 4.93 -4.15 6.01; Si 3.52 2.26 7.81; O -5.40 2.86 6.46; Al -5.92 2.53 -6.14; O -4.90 -3.01 6.82; Al 5.94 2.52 -6.17; O -0.42 1.46 8.82; Al -0.04 -3.78 -8.26; O -2.12 3.31 8.26; O 4.99 -3.03 7.17; Si 7.31 -4.02 4.08; O 6.40 -4.30 5.37; Si -7.37 -0.12 5.87; O -4.60 -0.80 8.26; Si 0.08 0.08 9.49; Ru 4.47 -1.69 -8.20; O 2.59 3.36 8.51; Ru -4.45 -1.70 -8.23; O 2.18 -2.56 8.91; Al 2.98 -3.80 -8.27; Al -2.97 -3.81 -8.27; Ru 7.47 0.44 -6.10; Ru -4.49 2.54 -8.25; Ru 4.48 2.53 -8.26; O -3.16 -2.87 8.80; O 7.05 -1.43 6.68; O 5.17 -0.76 8.43; Si 6.03 -1.97 7.80; O -7.32 1.14 6.88; Si -6.35 2.22 7.60; O 4.54 1.71 8.94; Al -5.95 0.42 -8.24; Al 5.96 0.43 -8.25; Ru 7.46 -3.83 -6.09; O 1.41 0.44 10.35; Al -0.08 -1.66 -10.33; O -5.54 1.52 8.80; Ru -1.54 0.44 -10.39; Ru 1.53 0.39 -10.46; O -0.99 -0.51 10.56; Si -2.44 -4.13 9.48; Al 0.01 2.53 -10.37; Si 2.48 -3.96 9.64; Si -4.97 0.17 9.49; Si 5.05 0.35 9.58; Al 3.03 -1.70 -10.28; Al -5.99 -3.79 -8.25; Al 6.00 -3.80 -8.24; Al -3.00 -1.68 -10.41; O -1.18 -3.59 10.33; Al 2.91 2.58 -10.29; Al -3.01 2.54 -10.31; Ru 1.43 -3.76 -10.38; O -3.77 0.59 10.51; Ru 7.45 -1.68 -8.23; Ru -1.48 -3.81 -10.47; Ru 4.42 0.49 -10.42; Ru -4.48 0.44 -10.43; Ru 7.48 2.53 -8.25; O -7.23 3.42 8.23; O 4.00 -0.13 10.77; O 6.86 -2.66 9.00; O 1.32 -4.35 10.75; O -3.34 3.53 10.62; Al 5.87 -1.63 -10.25; Al -5.87 -1.65 -10.26; Ru -4.50 -3.80 -10.38; Ru 4.52 -3.82 -10.37; O 3.76 -3.89 10.65; Al 2.41 -0.10 11.77; O -6.02 -0.62 10.47; Al -0.57 0.13 12.19; Al 6.03 2.54 -10.30; Ru 1.07 2.05 12.04; Al -5.97 2.53 -10.41; Ru -1.78 -2.16 11.95; O 6.36 0.49 10.51; Ru 1.02 -2.17 12.23; Ru -2.07 2.16 12.10; Al -3.47 -0.29 12.07; Al -0.41 -4.35 11.81; O -6.18 -3.79 10.44; O 6.34 3.63 10.47; Si -7.48 -4.07 9.52; Ru 7.46 0.41 -10.39; Ru 3.96 -2.13 12.14; Ru 3.94 1.96 12.23; Ru -4.72 2.02 11.99; Al 2.53 -4.29 12.24; Ru -5.28 -2.14 11.93; Al -3.54 -3.97 12.15; Al 5.55 -0.16 12.11; Ru 7.43 -3.71 -10.51; Al 5.28 -4.27 11.83; Al -6.49 0.14 12.06; Ru 6.82 2.09 12.01; Al -6.33 3.91 12.08; Ru 7.44 -1.82 -12.18"}, "notes_on_the_results": {"doubts": ["In r²SCAN, at the interface, the final single point has forces of up to 0.25 eV/Å, so the form may lie somewhat lower.", "In r²SCAN and RPBE, at the interface, the cell without the guest is magnetic, which may be an artefact."]}, "run_times": ["relaxations with the learned potential PET-MAD, which propose the guest's sites, 3 runs (128 to 234 atoms): 68 to 1,487 s each on 16 vCPUs (AMD EPYC, Intel Xeon).", "r²SCAN relaxation, 2 runs (128 atoms): 159 to 504 s each on 8 vCPUs (AMD EPYC, Intel Xeon).", "r²SCAN single point, with a search for lower electronic states, in the DFT code, 4 runs (128 to 234 atoms): 33 to 133 s each on one H100.", "r²SCAN single point, with a search for lower electronic states, in the DFT code (128 atoms): 482 s on 16 vCPUs (Intel Xeon).", "PBEsol stresses of the perfect crystal, for its lattice, in the DFT code (2 atoms): 5 s on 16 vCPUs (AMD EPYC).", "PBEsol single point, with a search for lower electronic states, in the DFT code (128 atoms): 115 s on 16 vCPUs (AMD EPYC).", "PBEsol single point, with a search for lower electronic states, in the DFT code (128 atoms): 25 s on one H200.", "RPBE stresses of the perfect crystal, for its lattice, in the DFT code (2 atoms): 5 s on 16 vCPUs (AMD EPYC).", "RPBE single point, with a search for lower electronic states, in the DFT code (128 atoms): 267 s on 16 vCPUs (AMD EPYC).", "RPBE single point, with a search for lower electronic states, in the DFT code (128 atoms): 24 s on one H200.", "r²SCAN relaxation, 17 runs (234 atoms): 197 to 1,402 s each on 16 vCPUs (AMD EPYC, AMD EPYC 9755, Intel Xeon, Intel Xeon 6975P-C).", "r²SCAN single point, with a search for lower electronic states, in the DFT code, 9 runs (234 atoms): 1,414 to 2,566 s each on 32 vCPUs (AMD EPYC, Intel Xeon).", "PBEsol single point, with a search for lower electronic states, in the DFT code, 4 runs (234 atoms): 42 to 64 s each on one H100.", "PBEsol single point, with a search for lower electronic states, in the DFT code (234 atoms): 530 s on 32 vCPUs (Intel Xeon).", "RPBE single point, with a search for lower electronic states, in the DFT code, 4 runs (234 atoms): 62 to 93 s each on one H100.", "RPBE single point, with a search for lower electronic states, in the DFT code (234 atoms): 902 s on 32 vCPUs (AMD EPYC).", "r²SCAN relaxation, in which at least one calculation stopped for want of memory, 2 runs: 857 to 1,089 s each on 16 vCPUs (AMD EPYC, Intel Xeon).", "r²SCAN relaxation (234 atoms): 1,301 s on 32 vCPUs (Intel Xeon).", "r²SCAN relaxation, 8 runs (234 atoms): 72 to 114 s each on one H100."]}